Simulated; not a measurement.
{"formula": "Mg3Si9B36C", "space_group": "R3m", "property": "piezoelectric response", "method": {"name": "r²SCAN, from the Berry phases and stresses of strained cells, the Born charges and the vibrations at Γ, at 0 K", "program": "dft", "known_error": "In our tests of r²SCAN on three crystals like wurtzite, d₃₃ was 2 to 20% from the measured one, and a soft crystal's coefficients, or those whose electrons' and atoms' parts largely cancel, can be much further off."}, "notes": ["The coefficients are the independent ones of one domain, in Voigt's notation, with x along a and y in the plane of a and b. e is for a held strain, and d for a free crystal. Both change sign in the inverted crystal.", "The remaining notes are on the crystal's structure and ground state.", "The gap in r²SCAN is typically 20 to 30% too narrow, by our tests."], "caution": "Some of these results are doubtful; see the notes after them.", "structure": {"cell": {"a": 10.084, "c": 16.382}, "sites": [["Mg", "9b", 0.1653, 0.8347, 0], ["Si", "3a", 0, 0, 0.1011], ["Si", "3a", 0, 0, 0.2445], ["Si", "3a", 0, 0, 0.6257], ["Si", "9b", 0.132, 0.868, 0.2769], ["Si", "9b", 0.2027, 0.7973, 0.7303], ["B", "9b", 0.0969, 0.9031, 0.5676], ["B", "9b", 0.1482, 0.8518, 0.4004], ["B", "9b", 0.1901, 0.8099, 0.6062], ["B", "9b", 0.2474, 0.7526, 0.4404], ["B", "18c", 0.0034, 0.1765, 0.8694], ["B", "18c", 0.0084, 0.3035, 0.5539], ["B", "18c", 0.0438, 0.3714, 0.4519], ["B", "18c", 0.1557, 0.4876, 0.1384], ["C", "3a", 0, 0, 0.7371]], "relaxed_in": "r²SCAN", "starting_structure": "a calculated one from the Materials Project"}, "values": {"largest_longitudinal_e_C_per_m2": 1.05, "largest_longitudinal_d_pC_per_N": 3.1, "largest_shear_d_pC_per_N": 2.7, "size_of_hydrostatic_d_pC_per_N": 2.6, "largest_longitudinal_g_mV_m_per_N": 14.2, "largest_thickness_coupling_k2_percent": 1.5, "largest_shear_thickness_coupling_k2_percent": 0.7, "largest_clamped_film_e31f_C_per_m2": 0.12, "largest_harvesting_figure_GPa": 0.07, "e_C_per_m2": {"e15": -0.27, "e22": -0.06, "e31": -0.06, "e33": -1.05}, "d_pC_per_N": {"d15": -2.7, "d22": -0.1, "d31": 0.3, "d33": -3.1}, "elastic_constants_GPa": {"C11": 386, "C12": 85.4, "C13": 59.8, "C33": 348, "C44": 102, "C14": -15.0}}, "ground_state": {"method": "r²SCAN", "program": "dft", "energy_above_hull_meV_per_atom": 0, "magnetic_order": "none"}, "notes_on_the_results": {"notes": ["The longitudinal e is largest in size along c, at −1.05 C/m². Of that, −0.06 comes from the electrons with the atoms held, and −0.99 from the atoms' shifts, to which the vibration at 74 cm⁻¹ (92% Mg, by kinetic energy) gives −1.05.", "A plate's most nearly longitudinal thickness vibration has a coupling k² of up to 1.5%, with the plate's normal along c. Along it, the static permittivity with the cell held is 24.5, and the stiffness against stretching is 348 GPa. A shear thickness vibration's k² is up to 0.7%, with the normal along (x, y, z) = (0.00, −0.85, 0.52). Its motion is along (x, y, z) = (0.00, 0.38, 0.92), with an e of 0.41 C/m² in size and a stiffness at zero field of 144 GPa. The static permittivity along that normal is 20.0.", "In a film that its substrate holds in the plane, the transverse coefficient e₃₁,f, which is the charge on its faces for a stretch in the plane, is up to 0.12 C/m² in size, with the film's normal along (x, y, z) = (0.00, 0.11, 0.99). With that normal, e₃₁,f is +0.12 C/m² for a stretch along (x, y, z) = (1.00, 0.00, 0.00), against +0.11 for one across that. Of the +0.12, +0.05 comes from the electrons with the atoms held, and +0.07 from the atoms' shifts, to which the vibration at 74 cm⁻¹ (92% Mg, by kinetic energy) gives +0.14. The harvesting figure e₃₁,f²/ε is up to 0.07 GPa, with the normal along (x, y, z) = (0.00, 0.13, 0.99), where the film's relative permittivity is 24.8.", "In size, the largest longitudinal d is 3.1 pC/N, along c. The largest voltage coefficient g of a plate with electrodes on its faces, which is d over the free crystal's permittivity, both along its normal, is 14.2 mV m/N, along c. The largest shear coefficient of any cut is 2.7 pC/N in size, with the field along (x, y, z) = (0.00, −0.95, 0.32), and the shear in a plane that contains the field. The hydrostatic coefficient, which is the polarisation that an equal pressure on all sides gives, is 2.6 pC/N in size. For a field along the polar axis, in whichever sense gives the larger result, the least of the three principal strain coefficients is −0.3 pC/N. That is no further from zero than its error of 0.8 pC/N, so its sign isn't settled."]}, "run_times": {"this_property": ["r²SCAN DFPT Γ-point phonons, permittivity and Born charges with their ground state (49 atoms, 50 k-points, further k-points of its own for the field's response): 10 min on 16 vCPUs (Intel Xeon).", "r²SCAN DFPT Γ-point phonons with their ground state (49 atoms, 175 k-points): 10 min on 16 vCPUs (Intel Xeon).", "r²SCAN single point with Berry-phase polarisation, 5 runs (49 atoms, 5×5×5 k-mesh): 2.0 to 4.9 min each on 4 vCPUs, summing to 16 min.", "Together these used 6.4 vCPU-hours."]}}